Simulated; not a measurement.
{"formula": "LiYF4", "space_group": "I4_1/a", "property": "quasiparticle band gap", "method": {"name": "G₀W₀ from r²SCAN, without phonons or spin–orbit coupling, but for the values that name the coupling", "program": "dft", "known_error": "In our tests on 11 crystals to which it gave over 7 eV, G₀W₀ from r²SCAN missed the measured band gap by 0.45 eV on average and by up to 0.9, and was too wide in all five oxides and too narrow in three of four fluorides."}, "notes": ["For the gap with spin–orbit coupling, each band edge is moved as the coupling moves it in r²SCAN.", "Excitons absorb light below this gap: in our calculations on halides by 0.1 eV in a network with a narrow gap, as in PbI₂, and by 0.5 to 2.3 eV where the gap is wide or the complexes are separate, as in NaCl, LiF and Cs₂TiBr₆.", "The DFT code gives the quasiparticle levels, and our own scripts extrapolate them in plane waves and k-points and interpolate them onto a denser mesh of k-points.", "Coordinates of k are in the reciprocal axes of the conventional cell."], "caution": "Some of these results are doubtful; see the notes after them.", "values": {"band_gap_eV": 12.51, "gap_type": "indirect, but nearly direct", "valence_top_at": "zone-boundary point k = (0, 0, 1)", "conduction_bottom_at": "Γ", "least_direct_gap_eV": 12.53, "least_direct_gap_at": "Γ", "numerical_error_eV": 0.15, "quasiparticle_weight_at_valence_top": 0.81, "quasiparticle_weight_at_conduction_bottom": 0.89, "gap_between_the_same_states_in_r²SCAN_eV": 8.92, "gap_between_the_same_states_with_bare_exchange_eV": 20.5, "band_gap_with_spin_orbit_eV": 12.51, "gap_type_with_spin_orbit": "direct, or nearly so", "valence_top_with_spin_orbit_at": "Γ", "least_direct_gap_with_spin_orbit_eV": 12.51}, "measured": ["Measured: band gap 10.0 eV (scheelite).", "Measured: band gap 10.3 eV (scheelite, single crystal).", "Measured: optical gap 10.7 eV (single crystal, reflection spectra).", "Measured: optical gap 10.5 eV (host band transition energy)."], "structure": {"origin_choice": 2, "cell": {"a": 5.158, "c": 10.73}, "sites": [["Li", "4a", 0, 0.25, 0.125], ["Y", "4b", 0, 0.25, 0.625], ["F", "16f", 0.1638, 0.0305, 0.794]], "relaxed_in": "r²SCAN", "starting_structure": "a measured one from the Crystallography Open Database"}, "ground_state": {"method": "r²SCAN", "program": "dft", "energy_above_hull_meV_per_atom": 0, "band_gap_eV": 8.92, "magnetic_order": "none"}, "notes_on_the_results": {"notes": ["Other k-points, in another valley or along a flat band, lie so near an edge in energy that whether the gap is direct is too close to tell. Taken at face value, the valence band is 0.01 eV lower at a point near k = (0.17, 0.17, 1) than at the zone-boundary point k = (0, 0, 1).", "On 32 k-points, with the screening and the empty bands cut off at 100 eV, G₀W₀'s gap is an unconverged 11.76 eV. Extrapolating the mesh, from 16 and 32 points, changes that by −0.01 eV. Extrapolating the basis, by runs with harder PAW files and cutoffs of up to 260 eV on a coarser mesh, and by a remainder that is fitted to higher cutoffs in small cells, changes it by +0.76 eV. The numerical error is about ±0.15 eV, mostly from the basis.", "Leaving out phonons usually makes so wide a gap wider than the real one, but G₀W₀ itself can fall short here, and the two errors then partly cancel: against measured gaps with the phonons' narrowing removed, G₀W₀ from r²SCAN was 0.3 eV too narrow in MgO and 0.9 in LiF.", "Spin–orbit coupling changes r²SCAN's gap by under 0.02 eV.", "The remaining notes are on the crystal's structure and ground state.", "Learned potentials relaxed some other structures of this formula and put them higher, and DFT didn't calculate them, so one may still be lower."]}, "run_times": {"this_property": ["G₀W₀@r²SCAN quasiparticle energies with their ground state, 5 runs (12 atoms): from 8 s (2×2×2 k-mesh, 366 bands, 100 eV screening cutoff) to 26 s (2×2×2 k-mesh, 729 bands, 165 eV screening cutoff) on 4 vCPUs (Intel Xeon), summing to 82 s.", "G₀W₀@r²SCAN quasiparticle energies with their ground state (12 atoms, 2×2×2 k-mesh, 1,401 bands, 260 eV screening cutoff): 30 s on 16 vCPUs (AMD EPYC).", "r²SCAN single point with band energies, 2 runs (12 atoms, 75 k-points): 3 s (bands at 1 k-point) and 5 s (bands at 4 k-points) on 4 vCPUs.", "r²SCAN+SOC single point with band energies (12 atoms, 75 k-points, with a search for the band edges over many further k-points): 6 s on 16 vCPUs (AMD EPYC).", "Together these used 16 vCPU-minutes."]}}